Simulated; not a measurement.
{"formula": "C14H6Cl2F4N6", "space_group": "P2_1/c", "property": "spin–orbit splittings at the band edges", "method": {"name": "r²SCAN with spin–orbit coupling", "program": "dft", "known_error": "In our tests on 11 semiconductors with no atom heavier than tellurium, r²SCAN's split-off energies were typically 5% under the measured ones (in Carrier and Wei, arXiv:cond-mat/0403409), while its gaps are usually too narrow, and its spin splittings have had only one test against measurement (Sakano et al., arXiv:1205.3005)."}, "notes": ["The bands, and so the gap, were made self-consistent with spin–orbit coupling, with no atom moved.", "The crystal has an inversion, which with time reversal keeps every level twofold, so no band's spins are split.", "Coordinates of k are in the reciprocal axes of the conventional cell.", "The remaining notes are on the crystal's structure and ground state.", "In a crystal of molecules, the gap in r²SCAN+rVV10 was typically 35 to 45% narrower than by G₀W₀ in our tests."], "structure": {"cell": {"a": 7.088, "b": 12.457, "c": 10.626, "beta": 130.68}, "sites": [["C", "4e", 0.0326, 0.2233, 0.3751], ["C", "4e", 0.077, 0.6732, 0.0688], ["C", "4e", 0.2437, 0.0062, 0.8894], ["C", "4e", 0.2519, 0.0963, 0.68], ["C", "4e", 0.3345, 0.688, 0.2018], ["C", "4e", 0.3694, 0.5413, 0.5425], ["C", "4e", 0.3703, 0.0494, 0.8408], ["H", "4e", 0.1344, 0.6905, 0.846], ["H", "4e", 0.2262, 0.2368, 0.4365], ["H", "4e", 0.3711, 0.1066, 0.6494], ["N", "4e", 0.0219, 0.1253, 0.5794], ["N", "4e", 0.154, 0.7391, 0.7768], ["N", "4e", 0.3819, 0.7403, 0.328], ["Cl", "4e", 0.4305, 0.144, 0.2913], ["F", "4e", 0.0041, 0.5058, 0.7143], ["F", "4e", 0.2346, 0.5825, 0.5777]], "relaxed_in": "r²SCAN+rVV10", "starting_structure": "a measured one from the Crystallography Open Database"}, "values": {"r²SCAN_gap_without_the_coupling_eV": 2.04, "r²SCAN_gap_with_the_coupling_eV": 2.04, "valence_top_at": "zone-boundary point k = (0.5, 0, 0)", "conduction_bottom_at": "near k = (0.33, 0, 0.17)", "valence_spin_splitting_meV": 0, "valence_spin_splitting_coefficient_α_eV_Å": 0, "conduction_spin_splitting_meV": 0, "conduction_spin_splitting_coefficient_α_eV_Å": 0}, "ground_state": {"method": "r²SCAN+rVV10", "program": "dft", "energy_above_hull_meV_per_atom": 345, "magnetic_order": "none"}, "notes_on_the_results": {"notes": ["Without the coupling, neither edge is a threefold level that lies clear of the other bands, so no split-off energy is given.", "The remaining notes are on the crystal's structure and ground state.", "Its volume ends 6% smaller than in the measured structure from which it began. The calculation leaves out thermal and zero-point expansion."]}, "run_times": {"this_property": ["r²SCAN single point, 2 runs (64 atoms): 24 s (60 k-points) and 35 s (18 k-points) on 16 vCPUs (Intel Xeon).", "r²SCAN single point with band energies, 2 runs (64 atoms, 18 k-points): 26 s (bands at 47 k-points) and 32 s (bands at 16 k-points) on 16 vCPUs (Intel Xeon).", "r²SCAN+SOC single point with band energies (64 atoms, 18 k-points, with a search for the band edges over many further k-points): 61 s on 16 vCPUs (Intel Xeon).", "Together these used 47 vCPU-minutes."]}}